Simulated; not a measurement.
{"material": "amorphous Zr₀.₆Tm₀.₄O₁.₈ on 4H-SiC", "family": "amorphous insulators on GaN and silicon carbide", "design": {"channel": "4H-SiC", "host": "Zr", "guest": "Tm", "share": 0.4, "nitrogen": 0}, "what": "one periodic stack of partly crystallised Zr₀.₆Tm₀.₄O₁.₈ and 4H-SiC(0001), with two interfaces", "formula": "Tm14Zr21C120H24O75Si120", "method": "Quenched from the melt with the learned potential PET-MAD, and partly relaxed in r²SCAN (our DFT code) with the channel's inner planes held. The barriers use this stack's line-up, HSE06 edges for the channel, and dielectric-dependent PBE0 edges for the vibrating glass. The channel is two mirrored halves, whose backs are capped with hydrogen and face each other across a gap.", "check_against_measurements": {"summary": "Barriers for holes were compared with 18 photoemission values from three groups, mostly of simple oxides on GaN. A change of insulator within one group's values was 0.63 eV off, against 1.03 eV for predicting no change, but among the metal oxides alone it was hardly better than predicting no change. Barriers for electrons failed the same check (1.6 eV off, no better than no change), and oxynitrides, the interface's own dipole and the other properties are unchecked.", "properties": {"barrier for holes": {"bar": "missed, with an error in a change of 0.63 eV, where 0.5 was allowed and predicting no change gives 1.03", "least_change_taken_as_resolved": "0.65 eV"}}, "failed": {"barrier for electrons": "an error in a change of 1.63 eV, against a bar of 0.50 and 1.60 for predicting no change"}}, "known_limit": "Against 12 measured cases on GaN and SiC, ten of this method's conduction edges were within about 0.8 eV, as often high as low. MgO's was about 3 eV too low, and that of an oxide of Al and Ti 1.5 eV too high. So a change in the barrier for electrons between insulators was no better than predicting none. Where our DFT code holds a lanthanide's 4f shell in the core, it uses pslibrary's PAW files with an added f projector. That projector was set by agreement with VASP, so a repeat in VASP isn't wholly independent.", "caveats": ["The learned potential treated Tm as Lu. DFT has Tm with its 4f shell in the core, so the edges leave out any 4f levels.", "By our own rule, a cell is partly crystallised if its cations' strongest Bragg peak is over half a perfect crystal's. Glassy ones have 0.15 to 0.4 of it, and some lie between.", "The hybrid's gaps of these glasses can miss those of real films by about 2 eV either way. Silica's is 9.9 eV against a measured 8.9 (Afanas'ev and Stesmans, 2000), and MgO's barriers on GaN are 2.3 eV for holes and 0.1 for electrons, against a measured 1.2 and 2.8 (Supardan and colleagues, 2019)."], "quench_ps": 14.1, "partly_crystallised": true, "strongest_bragg_peak_of_the_cations": 0.531, "barriers_ev": {"electrons": 0.174, "holes": 2.627}, "r2scan_gap_at_one_k_point_ev": 2.385, "largest_force_left_ev_angstrom": 0.07, "structure_from_learned_potential": {"lattice_angstrom": [[9.228, 5.328, 0.0], [-9.228, 5.328, 0.0], [0.0, 0.0, 44.404]], "sites_fractional": [["Si", 0.0001, 0.5051, 0.6185], ["Si", 0.1689, 0.8406, 0.6172], ["Si", 0.9978, 0.0015, 0.6179], ["Si", 0.168, 0.3362, 0.6187], ["Si", 0.3339, 0.6744, 0.6188], ["Si", 0.3383, 0.1747, 0.6168], ["Si", 0.5024, 0.507, 0.6177], ["Si", 0.6662, 0.8383, 0.6166], ["Si", 0.5019, 0.0059, 0.6179], ["Si", 0.6696, 0.3375, 0.6168], ["Si", 0.8332, 0.6715, 0.6168], ["Si", 0.8349, 0.1708, 0.6191], ["C", 0.1664, 0.6714, 0.6039], ["C", 0.3351, 0.0057, 0.6032], ["C", 0.1675, 0.1696, 0.6037], ["C", 0.3341, 0.5049, 0.6043], ["C", 0.4995, 0.8382, 0.6033], ["C", 0.5038, 0.3404, 0.6031], ["C", 0.6673, 0.6709, 0.6028], ["C", 0.8338, 0.0046, 0.6033], ["C", 0.6686, 0.1706, 0.6034], ["C", 0.8348, 0.5045, 0.6032], ["C", 0.0007, 0.8366, 0.6031], ["C", 0.0022, 0.3384, 0.6045], ["Si", 0.1665, 0.6671, 0.561], ["Si", 0.3335, 0.0008, 0.5606], ["Si", 0.1665, 0.1672, 0.5609], ["Si", 0.3332, 0.5008, 0.5612], ["Si", 0.4996, 0.8341, 0.5608], ["Si", 0.5006, 0.3346, 0.5605], ["Si", 0.6666, 0.6671, 0.5604], ["Si", 0.8335, 0.0012, 0.5608], ["Si", 0.6671, 0.167, 0.5608], ["Si", 0.8338, 0.5007, 0.5606], ["Si", 0.0001, 0.8339, 0.5605], ["Si", 0.0005, 0.3343, 0.5613], ["C", 0.1667, 0.5, 0.5464], ["C", 0.3333, 0.8333, 0.5464], ["C", 0.1667, 1.0, 0.5464], ["C", 0.3333, 0.3333, 0.5464], ["C", 0.5, 0.6667, 0.5464], ["C", 0.5, 0.1667, 0.5464], ["C", 0.6667, 0.5, 0.5464], ["C", 0.8333, 0.8333, 0.5464], ["C", 0.6667, 1.0, 0.5464], ["C", 0.8333, 0.3333, 0.5464], ["C", 0.0, 0.6667, 0.5464], ["C", 0.0, 0.1667, 0.5464], ["Si", 0.1667, 0.5, 0.5037], ["Si", 0.3333, 0.8333, 0.5037], ["Si", 0.1667, 1.0, 0.5037], ["Si", 0.3333, 0.3333, 0.5037], ["Si", 0.5, 0.6667, 0.5037], ["Si", 0.5, 0.1667, 0.5037], ["Si", 0.6667, 0.5, 0.5037], ["Si", 0.8333, 0.8333, 0.5037], ["Si", 0.6667, 1.0, 0.5037], ["Si", 0.8333, 0.3333, 0.5037], ["Si", 0.0, 0.6667, 0.5037], ["Si", 0.0, 0.1667, 0.5037], ["C", 0.1667, 0.6667, 0.4895], ["C", 0.3333, 0.0, 0.4895], ["C", 0.1667, 0.1667, 0.4895], ["C", 0.3333, 0.5, 0.4895], ["C", 0.5, 0.8333, 0.4895], ["C", 0.5, 0.3333, 0.4895], ["C", 0.6667, 0.6667, 0.4895], ["C", 0.8333, 0.0, 0.4895], ["C", 0.6667, 0.1667, 0.4895], ["C", 0.8333, 0.5, 0.4895], ["C", 0.0, 0.8333, 0.4895], ["C", 0.0, 0.3333, 0.4895], ["Si", 0.1667, 0.6667, 0.447], ["Si", 0.3333, 0.0, 0.447], ["Si", 0.1667, 0.1667, 0.447], ["Si", 0.3333, 0.5, 0.447], ["Si", 0.5, 0.8333, 0.447], ["Si", 0.5, 0.3333, 0.447], ["Si", 0.6667, 0.6667, 0.447], ["Si", 0.8333, 0.0, 0.447], ["Si", 0.6667, 0.1667, 0.447], ["Si", 0.8333, 0.5, 0.447], ["Si", 0.0, 0.8333, 0.447], ["Si", 0.0, 0.3333, 0.447], ["C", 1.0, 0.5, 0.433], ["C", 0.1667, 0.8333, 0.433], ["C", 0.0, 0.0, 0.433], ["C", 0.1667, 0.3333, 0.433], ["C", 0.3333, 0.6667, 0.433], ["C", 0.3333, 0.1667, 0.433], ["C", 0.5, 0.5, 0.433], ["C", 0.6667, 0.8333, 0.433], ["C", 0.5, 1.0, 0.433], ["C", 0.6667, 0.3333, 0.433], ["C", 0.8333, 0.6667, 0.433], ["C", 0.8333, 0.1667, 0.433], ["Si", 1.0, 0.5, 0.3903], ["Si", 0.1667, 0.8333, 0.3903], ["Si", 0.0, 0.0, 0.3903], ["Si", 0.1667, 0.3333, 0.3903], ["Si", 0.3333, 0.6667, 0.3903], ["Si", 0.3333, 0.1667, 0.3903], ["Si", 0.5, 0.5, 0.3903], ["Si", 0.6667, 0.8333, 0.3903], ["Si", 0.5, 1.0, 0.3903], ["Si", 0.6667, 0.3333, 0.3903], ["Si", 0.8333, 0.6667, 0.3903], ["Si", 0.8333, 0.1667, 0.3903], ["C", 0.1667, 0.6667, 0.3761], ["C", 0.3333, 0.0, 0.3761], ["C", 0.1667, 0.1667, 0.3761], ["C", 0.3333, 0.5, 0.3761], ["C", 0.5, 0.8333, 0.3761], ["C", 0.5, 0.3333, 0.3761], ["C", 0.6667, 0.6667, 0.3761], ["C", 0.8333, 0.0, 0.3761], ["C", 0.6667, 0.1667, 0.3761], ["C", 0.8333, 0.5, 0.3761], ["C", 0.0, 0.8333, 0.3761], ["C", 0.0, 0.3333, 0.3761], ["H", 0.1667, 0.6667, 0.352], ["H", 0.3333, 0.0, 0.352], ["H", 0.1667, 0.1667, 0.352], ["H", 0.3333, 0.5, 0.352], ["H", 0.5, 0.8333, 0.352], ["H", 0.5, 0.3333, 0.352], ["H", 0.6667, 0.6667, 0.352], ["H", 0.8333, 0.0, 0.352], ["H", 0.6667, 0.1667, 0.352], ["H", 0.8333, 0.5, 0.352], ["H", 0.0, 0.8333, 0.352], ["H", 0.0, 0.3333, 0.352], ["Si", 0.0008, 0.5052, 0.9996], ["Si", 0.1677, 0.8391, 0.9994], ["Si", 0.9953, 0.0013, 0.0001], ["Si", 0.1653, 0.3341, 0.9999], ["Si", 0.3287, 0.6685, 0.9997], ["Si", 0.327, 0.1683, 0.9998], ["Si", 0.4978, 0.504, 0.9999], ["Si", 0.6641, 0.8328, 0.0006], ["Si", 0.5035, 0.0006, 1.0], ["Si", 0.6607, 0.3331, 0.0013], ["Si", 0.8297, 0.6642, 0.9996], ["Si", 0.836, 0.1743, 0.0005], ["C", 0.1655, 0.6708, 0.0142], ["C", 0.3359, 0.005, 0.0135], ["C", 0.1627, 0.1671, 0.0144], ["C", 0.3312, 0.5022, 0.0137], ["C", 0.4972, 0.8322, 0.014], ["C", 0.4945, 0.3354, 0.0139], ["C", 0.6653, 0.6669, 0.0143], ["C", 0.8299, 0.0019, 0.0142], ["C", 0.6661, 0.1688, 0.0146], ["C", 0.8311, 0.4995, 0.014], ["C", 0.9969, 0.8337, 0.0131], ["C", 0.0028, 0.3393, 0.0141], ["Si", 0.1665, 0.6674, 0.0566], ["Si", 0.334, 0.0011, 0.0563], ["Si", 0.166, 0.1667, 0.0568], ["Si", 0.3329, 0.5004, 0.0565], ["Si", 0.4992, 0.833, 0.0567], ["Si", 0.4987, 0.3337, 0.0567], ["Si", 0.6665, 0.6666, 0.0568], ["Si", 0.8327, 0.0003, 0.0567], ["Si", 0.6665, 0.1669, 0.0569], ["Si", 0.8333, 0.5, 0.0566], ["Si", 0.9993, 0.8331, 0.0562], ["Si", 0.0008, 0.3346, 0.0566], ["C", 0.1667, 0.5, 0.0708], ["C", 0.3333, 0.8333, 0.0708], ["C", 0.1667, 1.0, 0.0708], ["C", 0.3333, 0.3333, 0.0708], ["C", 0.5, 0.6667, 0.0708], ["C", 0.5, 0.1667, 0.0708], ["C", 0.6667, 0.5, 0.0708], ["C", 0.8333, 0.8333, 0.0708], ["C", 0.6667, 1.0, 0.0708], ["C", 0.8333, 0.3333, 0.0708], ["C", 0.0, 0.6667, 0.0708], ["C", 0.0, 0.1667, 0.0708], ["Si", 0.1667, 0.5, 0.1134], ["Si", 0.3333, 0.8333, 0.1134], ["Si", 0.1667, 1.0, 0.1134], ["Si", 0.3333, 0.3333, 0.1134], ["Si", 0.5, 0.6667, 0.1134], ["Si", 0.5, 0.1667, 0.1134], ["Si", 0.6667, 0.5, 0.1134], ["Si", 0.8333, 0.8333, 0.1134], ["Si", 0.6667, 1.0, 0.1134], ["Si", 0.8333, 0.3333, 0.1134], ["Si", 0.0, 0.6667, 0.1134], ["Si", 0.0, 0.1667, 0.1134], ["C", 0.1667, 0.6667, 0.1276], ["C", 0.3333, 0.0, 0.1276], ["C", 0.1667, 0.1667, 0.1276], ["C", 0.3333, 0.5, 0.1276], ["C", 0.5, 0.8333, 0.1276], ["C", 0.5, 0.3333, 0.1276], ["C", 0.6667, 0.6667, 0.1276], ["C", 0.8333, 0.0, 0.1276], ["C", 0.6667, 0.1667, 0.1276], ["C", 0.8333, 0.5, 0.1276], ["C", 0.0, 0.8333, 0.1276], ["C", 0.0, 0.3333, 0.1276], ["Si", 0.1667, 0.6667, 0.1701], ["Si", 0.3333, 0.0, 0.1701], ["Si", 0.1667, 0.1667, 0.1701], ["Si", 0.3333, 0.5, 0.1701], ["Si", 0.5, 0.8333, 0.1701], ["Si", 0.5, 0.3333, 0.1701], ["Si", 0.6667, 0.6667, 0.1701], ["Si", 0.8333, 0.0, 0.1701], ["Si", 0.6667, 0.1667, 0.1701], ["Si", 0.8333, 0.5, 0.1701], ["Si", 0.0, 0.8333, 0.1701], ["Si", 0.0, 0.3333, 0.1701], ["C", 1.0, 0.5, 0.1842], ["C", 0.1667, 0.8333, 0.1842], ["C", 0.0, 0.0, 0.1842], ["C", 0.1667, 0.3333, 0.1842], ["C", 0.3333, 0.6667, 0.1842], ["C", 0.3333, 0.1667, 0.1842], ["C", 0.5, 0.5, 0.1842], ["C", 0.6667, 0.8333, 0.1842], ["C", 0.5, 1.0, 0.1842], ["C", 0.6667, 0.3333, 0.1842], ["C", 0.8333, 0.6667, 0.1842], ["C", 0.8333, 0.1667, 0.1842], ["Si", 1.0, 0.5, 0.2268], ["Si", 0.1667, 0.8333, 0.2268], ["Si", 0.0, 0.0, 0.2268], ["Si", 0.1667, 0.3333, 0.2268], ["Si", 0.3333, 0.6667, 0.2268], ["Si", 0.3333, 0.1667, 0.2268], ["Si", 0.5, 0.5, 0.2268], ["Si", 0.6667, 0.8333, 0.2268], ["Si", 0.5, 1.0, 0.2268], ["Si", 0.6667, 0.3333, 0.2268], ["Si", 0.8333, 0.6667, 0.2268], ["Si", 0.8333, 0.1667, 0.2268], ["C", 0.1667, 0.6667, 0.241], ["C", 0.3333, 0.0, 0.241], ["C", 0.1667, 0.1667, 0.241], ["C", 0.3333, 0.5, 0.241], ["C", 0.5, 0.8333, 0.241], ["C", 0.5, 0.3333, 0.241], ["C", 0.6667, 0.6667, 0.241], ["C", 0.8333, 0.0, 0.241], ["C", 0.6667, 0.1667, 0.241], ["C", 0.8333, 0.5, 0.241], ["C", 0.0, 0.8333, 0.241], ["C", 0.0, 0.3333, 0.241], ["H", 0.1667, 0.6667, 0.2651], ["H", 0.3333, 0.0, 0.2651], ["H", 0.1667, 0.1667, 0.2651], ["H", 0.3333, 0.5, 0.2651], ["H", 0.5, 0.8333, 0.2651], ["H", 0.5, 0.3333, 0.2651], ["H", 0.6667, 0.6667, 0.2651], ["H", 0.8333, 0.0, 0.2651], ["H", 0.6667, 0.1667, 0.2651], ["H", 0.8333, 0.5, 0.2651], ["H", 0.0, 0.8333, 0.2651], ["H", 0.0, 0.3333, 0.2651], ["O", 0.3779, 0.1454, 0.7893], ["O", 0.9665, 0.0652, 0.8358], ["Tm", 0.4732, 0.8093, 0.8692], ["Zr", 0.752, 0.4974, 0.7436], ["O", 0.9195, 0.525, 0.7152], ["Tm", 0.8812, 0.3979, 0.807], ["O", 0.1773, 0.3325, 0.9623], ["Zr", 0.0455, 0.2749, 0.7493], ["O", 0.1929, 0.9254, 0.8319], ["O", 0.4841, 0.0184, 0.848], ["O", 0.7631, 0.9171, 0.7168], ["Zr", 0.5468, 0.6491, 0.7524], ["O", 0.6213, 0.0685, 0.7844], ["O", 0.8363, 0.1816, 0.6554], ["O", 0.6722, 0.5095, 0.9043], ["O", 0.2786, 0.3324, 0.9062], ["O", 0.6645, 0.8319, 0.653], ["O", 0.5103, 0.6748, 0.7103], ["O", 0.9956, 0.9967, 0.6544], ["Zr", 0.6642, 0.1891, 0.8719], ["O", 0.1494, 0.4426, 0.7208], ["O", 0.4907, 0.6367, 0.9047], ["O", 0.1787, 0.8511, 0.9634], ["O", 0.8947, 0.0855, 0.7734], ["O", 0.8475, 0.1903, 0.9645], ["Tm", 0.3179, 0.5195, 0.6847], ["O", 0.9678, 0.5918, 0.8332], ["Tm", 0.3272, 0.2161, 0.7449], ["Tm", 0.9174, 0.909, 0.746], ["Zr", 0.2873, 0.5178, 0.8111], ["O", 0.7958, 0.862, 0.9136], ["O", 0.3158, 0.1696, 0.9622], ["O", 0.172, 0.8457, 0.6549], ["Tm", 0.4817, 0.1458, 0.9385], ["O", 0.0025, 0.5179, 0.9627], ["O", 0.502, 0.4336, 0.7648], ["O", 0.3206, 0.205, 0.8451], ["Zr", 0.722, 0.7522, 0.6862], ["Zr", 0.2973, 0.0104, 0.8717], ["O", 0.2082, 0.2694, 0.784], ["O", 0.1754, 0.3316, 0.656], ["O", 0.6412, 0.8494, 0.7726], ["Zr", 0.1531, 0.1107, 0.8143], ["O", 0.4714, 0.1933, 0.891], ["Tm", 0.4632, 0.3925, 0.875], ["Tm", 0.7301, 0.0236, 0.9347], ["O", 0.4515, 0.4833, 0.8281], ["O", 0.7587, 0.6834, 0.7598], ["Zr", 0.6781, 0.6726, 0.933], ["O", 0.4947, 0.0099, 0.6546], ["Tm", 0.8274, 0.3221, 0.6862], ["Zr", 0.3237, 0.5078, 0.934], ["Zr", 0.0056, 0.6905, 0.6831], ["O", 0.3089, 0.0734, 0.7079], ["Zr", 0.6781, 0.0211, 0.7408], ["Zr", 0.0487, 0.3482, 0.8821], ["Tm", 0.4055, 0.9629, 0.8017], ["O", 0.9342, 0.8052, 0.7064], ["Zr", 0.3568, 0.9329, 0.6891], ["O", 0.4917, 0.9531, 0.7226], ["Tm", 0.1651, 0.7137, 0.9297], ["O", 0.8095, 0.6448, 0.9625], ["O", 0.3281, 0.8624, 0.8965], ["O", 0.6959, 0.3759, 0.785], ["O", 0.6618, 0.8258, 0.9635], ["O", 0.6276, 0.3036, 0.7168], ["O", 0.5083, 0.5124, 0.6554], ["O", 0.8615, 0.7674, 0.8598], ["O", 0.6645, 0.5516, 0.7063], ["O", 0.6491, 0.3857, 0.8474], ["O", 0.3153, 0.659, 0.9622], ["Tm", 0.1635, 0.1437, 0.6812], ["O", 0.6428, 0.3279, 0.9644], ["O", 0.6727, 0.3416, 0.6543], ["O", 0.0678, 0.4234, 0.7832], ["O", 0.3503, 0.6027, 0.7695], ["O", 0.1679, 0.5188, 0.9087], ["O", 0.3549, 0.3465, 0.7058], ["O", 0.3465, 0.7036, 0.8311], ["O", 0.6729, 0.8641, 0.8406], ["O", 0.191, 0.7496, 0.7084], ["O", 0.9501, 0.5904, 0.772], ["O", 0.5225, 0.0011, 0.9629], ["O", 0.9737, 0.1481, 0.9022], ["Zr", 0.5162, 0.3501, 0.8059], ["Zr", 0.5281, 0.3564, 0.6837], ["O", 0.329, 0.6795, 0.6553], ["O", 0.3538, 0.1921, 0.6538], ["O", 0.6885, 0.2044, 0.918], ["O", 0.2232, 0.791, 0.7806], ["O", 0.6757, 0.0017, 0.8865], ["Zr", 0.1338, 0.1396, 0.9316], ["Tm", 0.8219, 0.4341, 0.9332], ["Tm", 0.1447, 0.6133, 0.7469], ["O", 0.0411, 0.9321, 0.7865], ["O", 0.1381, 0.387, 0.8433], ["O", 0.496, 0.5198, 0.962], ["O", 0.8354, 0.678, 0.6542], ["O", 0.0984, 0.1309, 0.7299], ["Zr", 0.7548, 0.0164, 0.8078], ["O", 0.9976, 0.015, 0.9634], ["O", 0.8753, 0.3805, 0.882], ["O", 0.8489, 0.2225, 0.7291], ["Zr", 0.8394, 0.9392, 0.8708], ["Zr", 0.048, 0.7576, 0.8015], ["Zr", 0.8446, 0.5812, 0.8698], ["O", 0.1651, 0.0145, 0.9035], ["O", 0.9638, 0.6368, 0.9068], ["O", 0.9862, 0.5113, 0.6561], ["O", 0.7924, 0.1968, 0.8342]]}, "structure_after_r2scan": {"lattice_angstrom": [[9.228, 5.328, 0.0], [-9.228, 5.328, 0.0], [0.0, 0.0, 44.404]], "sites_fractional": [["Si", 0.9991, 0.4993, 0.618], ["Si", 0.1674, 0.8349, 0.6169], ["Si", 0.9976, 0.997, 0.6172], ["Si", 0.1679, 0.3309, 0.6186], ["Si", 0.3343, 0.67, 0.6188], ["Si", 0.3383, 0.1707, 0.6166], ["Si", 0.5034, 0.5031, 0.6178], ["Si", 0.6669, 0.8344, 0.6162], ["Si", 0.5013, 0.0014, 0.6171], ["Si", 0.6696, 0.3333, 0.6164], ["Si", 0.8334, 0.6664, 0.6163], ["Si", 0.8343, 0.1655, 0.6182], ["C", 0.1664, 0.6668, 0.6039], ["C", 0.334, 0.0015, 0.6032], ["C", 0.1676, 0.1658, 0.6035], ["C", 0.3345, 0.5011, 0.6047], ["C", 0.4998, 0.8341, 0.6032], ["C", 0.5039, 0.3369, 0.6031], ["C", 0.6676, 0.667, 0.6028], ["C", 0.8337, 0.0004, 0.6029], ["C", 0.6681, 0.1668, 0.6031], ["C", 0.8345, 0.5002, 0.6029], ["C", 0.0003, 0.8323, 0.6029], ["C", 0.0023, 0.3341, 0.6043], ["Si", 0.1664, 0.6663, 0.561], ["Si", 0.3331, 0.0001, 0.5606], ["Si", 0.1666, 0.1664, 0.5608], ["Si", 0.3335, 0.5002, 0.5613], ["Si", 0.4997, 0.8334, 0.5607], ["Si", 0.5007, 0.3342, 0.5605], ["Si", 0.6666, 0.6663, 0.5604], ["Si", 0.8334, 0.0003, 0.5606], ["Si", 0.6669, 0.1664, 0.5607], ["Si", 0.8337, 0.5, 0.5604], ["Si", 0.0, 0.833, 0.5605], ["Si", 0.0006, 0.3336, 0.5612], ["C", 0.1667, 0.5, 0.5464], ["C", 0.3333, 0.8333, 0.5464], ["C", 0.1667, 1.0, 0.5464], ["C", 0.3333, 0.3333, 0.5464], ["C", 0.5, 0.6667, 0.5464], ["C", 0.5, 0.1667, 0.5464], ["C", 0.6667, 0.5, 0.5464], ["C", 0.8333, 0.8333, 0.5464], ["C", 0.6667, 1.0, 0.5464], ["C", 0.8333, 0.3333, 0.5464], ["C", 0.0, 0.6667, 0.5464], ["C", 0.0, 0.1667, 0.5464], ["Si", 0.1667, 0.5, 0.5037], ["Si", 0.3333, 0.8333, 0.5037], ["Si", 0.1667, 1.0, 0.5037], ["Si", 0.3333, 0.3333, 0.5037], ["Si", 0.5, 0.6667, 0.5037], ["Si", 0.5, 0.1667, 0.5037], ["Si", 0.6667, 0.5, 0.5037], ["Si", 0.8333, 0.8333, 0.5037], ["Si", 0.6667, 1.0, 0.5037], ["Si", 0.8333, 0.3333, 0.5037], ["Si", 0.0, 0.6667, 0.5037], ["Si", 0.0, 0.1667, 0.5037], ["C", 0.1667, 0.6667, 0.4895], ["C", 0.3333, 0.0, 0.4895], ["C", 0.1667, 0.1667, 0.4895], ["C", 0.3333, 0.5, 0.4895], ["C", 0.5, 0.8333, 0.4895], ["C", 0.5, 0.3333, 0.4895], ["C", 0.6667, 0.6667, 0.4895], ["C", 0.8333, 0.0, 0.4895], ["C", 0.6667, 0.1667, 0.4895], ["C", 0.8333, 0.5, 0.4895], ["C", 0.0, 0.8333, 0.4895], ["C", 0.0, 0.3333, 0.4895], ["Si", 0.1667, 0.6667, 0.447], ["Si", 0.3333, 0.0, 0.447], ["Si", 0.1667, 0.1667, 0.447], ["Si", 0.3333, 0.5, 0.447], ["Si", 0.5, 0.8333, 0.447], ["Si", 0.5, 0.3333, 0.447], ["Si", 0.6667, 0.6667, 0.447], ["Si", 0.8333, 0.0, 0.447], ["Si", 0.6667, 0.1667, 0.447], ["Si", 0.8333, 0.5, 0.447], ["Si", 0.0, 0.8333, 0.447], ["Si", 0.0, 0.3333, 0.447], ["C", 1.0, 0.5, 0.433], ["C", 0.1667, 0.8333, 0.433], ["C", 0.0, 0.0, 0.433], ["C", 0.1667, 0.3333, 0.433], ["C", 0.3333, 0.6667, 0.433], ["C", 0.3333, 0.1667, 0.433], ["C", 0.5, 0.5, 0.433], ["C", 0.6667, 0.8333, 0.433], ["C", 0.5, 1.0, 0.433], ["C", 0.6667, 0.3333, 0.433], ["C", 0.8333, 0.6667, 0.433], ["C", 0.8333, 0.1667, 0.433], ["Si", 1.0, 0.5, 0.3903], ["Si", 0.1667, 0.8333, 0.3903], ["Si", 0.0, 0.0, 0.3903], ["Si", 0.1667, 0.3333, 0.3903], ["Si", 0.3333, 0.6667, 0.3903], ["Si", 0.3333, 0.1667, 0.3903], ["Si", 0.5, 0.5, 0.3903], ["Si", 0.6667, 0.8333, 0.3903], ["Si", 0.5, 1.0, 0.3903], ["Si", 0.6667, 0.3333, 0.3903], ["Si", 0.8333, 0.6667, 0.3903], ["Si", 0.8333, 0.1667, 0.3903], ["C", 0.1667, 0.6667, 0.3761], ["C", 0.3333, 0.0, 0.3761], ["C", 0.1667, 0.1667, 0.3761], ["C", 0.3333, 0.5, 0.3761], ["C", 0.5, 0.8333, 0.3761], ["C", 0.5, 0.3333, 0.3761], ["C", 0.6667, 0.6667, 0.3761], ["C", 0.8333, 0.0, 0.3761], ["C", 0.6667, 0.1667, 0.3761], ["C", 0.8333, 0.5, 0.3761], ["C", 0.0, 0.8333, 0.3761], ["C", 0.0, 0.3333, 0.3761], ["H", 0.1667, 0.6667, 0.352], ["H", 0.3333, 0.0, 0.352], ["H", 0.1667, 0.1667, 0.352], ["H", 0.3333, 0.5, 0.352], ["H", 0.5, 0.8333, 0.352], ["H", 0.5, 0.3333, 0.352], ["H", 0.6667, 0.6667, 0.352], ["H", 0.8333, 0.0, 0.352], ["H", 0.6667, 0.1667, 0.352], ["H", 0.8333, 0.5, 0.352], ["H", 0.0, 0.8333, 0.352], ["H", 0.0, 0.3333, 0.352], ["Si", 0.0025, 0.503, 0.0007], ["Si", 0.1678, 0.8366, 0.9992], ["Si", 0.9941, 0.9983, 0.9998], ["Si", 0.1654, 0.3297, 0.9996], ["Si", 0.3285, 0.6647, 0.9994], ["Si", 0.328, 0.1646, 0.9997], ["Si", 0.4982, 0.5004, 0.9998], ["Si", 0.6634, 0.828, 0.9996], ["Si", 0.5031, 0.9953, 0.0002], ["Si", 0.663, 0.3308, 0.0002], ["Si", 0.8307, 0.6628, 0.9999], ["Si", 0.8354, 0.1727, 0.9998], ["C", 0.1669, 0.6695, 0.0143], ["C", 0.336, 0.0018, 0.0134], ["C", 0.1629, 0.1635, 0.0141], ["C", 0.3311, 0.4986, 0.0134], ["C", 0.4974, 0.8277, 0.0139], ["C", 0.4964, 0.3326, 0.0131], ["C", 0.6652, 0.6642, 0.0142], ["C", 0.8289, 0.9999, 0.0133], ["C", 0.6664, 0.1664, 0.0143], ["C", 0.8316, 0.4972, 0.014], ["C", 0.9976, 0.8325, 0.0131], ["C", 0.0027, 0.3354, 0.0141], ["Si", 0.167, 0.6674, 0.0567], ["Si", 0.334, 0.0005, 0.0563], ["Si", 0.1659, 0.1659, 0.0566], ["Si", 0.3328, 0.4999, 0.0564], ["Si", 0.4993, 0.8319, 0.0566], ["Si", 0.4992, 0.3331, 0.0564], ["Si", 0.6662, 0.6662, 0.0567], ["Si", 0.8322, 0.9999, 0.0563], ["Si", 0.6667, 0.1666, 0.0567], ["Si", 0.8329, 0.4993, 0.0566], ["Si", 0.9995, 0.8331, 0.0562], ["Si", 0.0007, 0.3336, 0.0566], ["C", 0.1667, 0.5, 0.0708], ["C", 0.3333, 0.8333, 0.0708], ["C", 0.1667, 1.0, 0.0708], ["C", 0.3333, 0.3333, 0.0708], ["C", 0.5, 0.6667, 0.0708], ["C", 0.5, 0.1667, 0.0708], ["C", 0.6667, 0.5, 0.0708], ["C", 0.8333, 0.8333, 0.0708], ["C", 0.6667, 1.0, 0.0708], ["C", 0.8333, 0.3333, 0.0708], ["C", 0.0, 0.6667, 0.0708], ["C", 0.0, 0.1667, 0.0708], ["Si", 0.1667, 0.5, 0.1134], ["Si", 0.3333, 0.8333, 0.1134], ["Si", 0.1667, 1.0, 0.1134], ["Si", 0.3333, 0.3333, 0.1134], ["Si", 0.5, 0.6667, 0.1134], ["Si", 0.5, 0.1667, 0.1134], ["Si", 0.6667, 0.5, 0.1134], ["Si", 0.8333, 0.8333, 0.1134], ["Si", 0.6667, 1.0, 0.1134], ["Si", 0.8333, 0.3333, 0.1134], ["Si", 0.0, 0.6667, 0.1134], ["Si", 0.0, 0.1667, 0.1134], ["C", 0.1667, 0.6667, 0.1276], ["C", 0.3333, 0.0, 0.1276], ["C", 0.1667, 0.1667, 0.1276], ["C", 0.3333, 0.5, 0.1276], ["C", 0.5, 0.8333, 0.1276], ["C", 0.5, 0.3333, 0.1276], ["C", 0.6667, 0.6667, 0.1276], ["C", 0.8333, 0.0, 0.1276], ["C", 0.6667, 0.1667, 0.1276], ["C", 0.8333, 0.5, 0.1276], ["C", 0.0, 0.8333, 0.1276], ["C", 0.0, 0.3333, 0.1276], ["Si", 0.1667, 0.6667, 0.1701], ["Si", 0.3333, 0.0, 0.1701], ["Si", 0.1667, 0.1667, 0.1701], ["Si", 0.3333, 0.5, 0.1701], ["Si", 0.5, 0.8333, 0.1701], ["Si", 0.5, 0.3333, 0.1701], ["Si", 0.6667, 0.6667, 0.1701], ["Si", 0.8333, 0.0, 0.1701], ["Si", 0.6667, 0.1667, 0.1701], ["Si", 0.8333, 0.5, 0.1701], ["Si", 0.0, 0.8333, 0.1701], ["Si", 0.0, 0.3333, 0.1701], ["C", 1.0, 0.5, 0.1842], ["C", 0.1667, 0.8333, 0.1842], ["C", 0.0, 0.0, 0.1842], ["C", 0.1667, 0.3333, 0.1842], ["C", 0.3333, 0.6667, 0.1842], ["C", 0.3333, 0.1667, 0.1842], ["C", 0.5, 0.5, 0.1842], ["C", 0.6667, 0.8333, 0.1842], ["C", 0.5, 1.0, 0.1842], ["C", 0.6667, 0.3333, 0.1842], ["C", 0.8333, 0.6667, 0.1842], ["C", 0.8333, 0.1667, 0.1842], ["Si", 1.0, 0.5, 0.2268], ["Si", 0.1667, 0.8333, 0.2268], ["Si", 0.0, 0.0, 0.2268], ["Si", 0.1667, 0.3333, 0.2268], ["Si", 0.3333, 0.6667, 0.2268], ["Si", 0.3333, 0.1667, 0.2268], ["Si", 0.5, 0.5, 0.2268], ["Si", 0.6667, 0.8333, 0.2268], ["Si", 0.5, 1.0, 0.2268], ["Si", 0.6667, 0.3333, 0.2268], ["Si", 0.8333, 0.6667, 0.2268], ["Si", 0.8333, 0.1667, 0.2268], ["C", 0.1667, 0.6667, 0.241], ["C", 0.3333, 0.0, 0.241], ["C", 0.1667, 0.1667, 0.241], ["C", 0.3333, 0.5, 0.241], ["C", 0.5, 0.8333, 0.241], ["C", 0.5, 0.3333, 0.241], ["C", 0.6667, 0.6667, 0.241], ["C", 0.8333, 0.0, 0.241], ["C", 0.6667, 0.1667, 0.241], ["C", 0.8333, 0.5, 0.241], ["C", 0.0, 0.8333, 0.241], ["C", 0.0, 0.3333, 0.241], ["H", 0.1667, 0.6667, 0.2651], ["H", 0.3333, 0.0, 0.2651], ["H", 0.1667, 0.1667, 0.2651], ["H", 0.3333, 0.5, 0.2651], ["H", 0.5, 0.8333, 0.2651], ["H", 0.5, 0.3333, 0.2651], ["H", 0.6667, 0.6667, 0.2651], ["H", 0.8333, 0.0, 0.2651], ["H", 0.6667, 0.1667, 0.2651], ["H", 0.8333, 0.5, 0.2651], ["H", 0.0, 0.8333, 0.2651], ["H", 0.0, 0.3333, 0.2651], ["O", 0.374, 0.1035, 0.7889], ["O", 0.9719, 0.0346, 0.8369], ["Tm", 0.4694, 0.7787, 0.8702], ["Zr", 0.7469, 0.4554, 0.7464], ["O", 0.9179, 0.507, 0.7155], ["Tm", 0.897, 0.3628, 0.8089], ["O", 0.1771, 0.3228, 0.9621], ["Zr", 0.0482, 0.2486, 0.7489], ["O", 0.1835, 0.8845, 0.8317], ["O", 0.4759, 0.9833, 0.8487], ["O", 0.7724, 0.9083, 0.7137], ["Zr", 0.558, 0.61, 0.7498], ["O", 0.5954, 0.9976, 0.7839], ["O", 0.8348, 0.1702, 0.6545], ["O", 0.6545, 0.4903, 0.9011], ["O", 0.2674, 0.3171, 0.9043], ["O", 0.6656, 0.8239, 0.6527], ["O", 0.5137, 0.6622, 0.71], ["O", 0.9954, 0.9889, 0.6536], ["Zr", 0.6596, 0.153, 0.8708], ["O", 0.145, 0.4164, 0.7197], ["O", 0.4841, 0.6262, 0.905], ["O", 0.1768, 0.8459, 0.963], ["O", 0.8939, 0.0708, 0.7741], ["O", 0.8455, 0.1931, 0.963], ["Tm", 0.3176, 0.5082, 0.6848], ["O", 0.96, 0.5551, 0.8341], ["Tm", 0.3275, 0.1811, 0.7443], ["Tm", 0.9052, 0.8794, 0.7469], ["Zr", 0.2944, 0.4893, 0.8096], ["O", 0.8026, 0.8342, 0.9125], ["O", 0.3178, 0.1624, 0.9618], ["O", 0.167, 0.8335, 0.6547], ["Tm", 0.4836, 0.1317, 0.9388], ["O", 0.009, 0.5127, 0.964], ["O", 0.5149, 0.3934, 0.7647], ["O", 0.3185, 0.1669, 0.8444], ["Zr", 0.7199, 0.7379, 0.6848], ["Zr", 0.2901, 0.9765, 0.8717], ["O", 0.2106, 0.2357, 0.7836], ["O", 0.1774, 0.3232, 0.6558], ["O", 0.6743, 0.8196, 0.7678], ["Zr", 0.153, 0.0751, 0.8134], ["O", 0.4646, 0.1609, 0.8909], ["Tm", 0.455, 0.3562, 0.8739], ["Tm", 0.7532, 0.0071, 0.9333], ["O", 0.4482, 0.4428, 0.8275], ["O", 0.7726, 0.6469, 0.7627], ["Zr", 0.6789, 0.6482, 0.9327], ["O", 0.4928, 0.0025, 0.6537], ["Tm", 0.8248, 0.3058, 0.6858], ["Zr", 0.322, 0.4984, 0.9344], ["Zr", 0.0045, 0.6758, 0.683], ["O", 0.3019, 0.0455, 0.7061], ["Zr", 0.6798, 0.9964, 0.7395], ["Zr", 0.0605, 0.3248, 0.8823], ["Tm", 0.3851, 0.9037, 0.8036], ["O", 0.93, 0.7859, 0.7062], ["Zr", 0.3569, 0.9082, 0.6876], ["O", 0.5004, 0.9406, 0.7197], ["Tm", 0.1531, 0.694, 0.9311], ["O", 0.8134, 0.6474, 0.9632], ["O", 0.3125, 0.8236, 0.8954], ["O", 0.6968, 0.3234, 0.7867], ["O", 0.6629, 0.8157, 0.9625], ["O", 0.6271, 0.2819, 0.7149], ["O", 0.5124, 0.5077, 0.656], ["O", 0.8645, 0.7309, 0.8571], ["O", 0.6585, 0.5357, 0.7106], ["O", 0.6441, 0.3445, 0.8481], ["O", 0.3132, 0.6509, 0.9618], ["Tm", 0.1626, 0.1278, 0.6812], ["O", 0.653, 0.3211, 0.9628], ["O", 0.6737, 0.3356, 0.654], ["O", 0.0849, 0.4026, 0.7821], ["O", 0.371, 0.5709, 0.769], ["O", 0.1555, 0.4957, 0.91], ["O", 0.3549, 0.3281, 0.707], ["O", 0.3567, 0.6841, 0.8282], ["O", 0.6697, 0.8228, 0.8398], ["O", 0.19, 0.7231, 0.7072], ["O", 0.9409, 0.5393, 0.7739], ["O", 0.5189, 0.9893, 0.9636], ["O", 0.9715, 0.127, 0.9044], ["Zr", 0.5169, 0.3037, 0.8061], ["Zr", 0.5294, 0.3474, 0.6837], ["O", 0.3315, 0.6742, 0.6556], ["O", 0.3548, 0.1891, 0.6537], ["O", 0.68, 0.1643, 0.9167], ["O", 0.1998, 0.7502, 0.7801], ["O", 0.6757, 0.9663, 0.8856], ["Zr", 0.1378, 0.1237, 0.9318], ["Tm", 0.8409, 0.3765, 0.9345], ["Tm", 0.1261, 0.5807, 0.7454], ["O", 0.0353, 0.9007, 0.7861], ["O", 0.1299, 0.3703, 0.8415], ["O", 0.495, 0.5097, 0.9618], ["O", 0.8334, 0.6657, 0.6539], ["O", 0.097, 0.1034, 0.7301], ["Zr", 0.7453, 0.9739, 0.8067], ["O", 0.9887, 0.009, 0.9627], ["O", 0.8755, 0.34, 0.8811], ["O", 0.8484, 0.2029, 0.7292], ["Zr", 0.8372, 0.8985, 0.8691], ["Zr", 0.0241, 0.7162, 0.802], ["Zr", 0.8342, 0.5412, 0.8709], ["O", 0.165, 0.9955, 0.9036], ["O", 0.9462, 0.5905, 0.9085], ["O", 0.9837, 0.4998, 0.6557], ["O", 0.7777, 0.1515, 0.8323]]}, "definitions": "The barrier for holes is the channel's valence edge less the insulator's, and that for electrons is the insulator's conduction edge less the channel's. By our own rule, the glass's valence edge passes over one filled level for every 20 anions, which in oxides usually puts it 0.2 to 0.7 eV under the highest, and with nitrogen can put it further. Its conduction edge passes over up to as many empty levels that are spread over fewer than ten atoms.", "run_times": ["r²SCAN and HSE06 on the channel's crystal in our DFT code (8 atoms): 8 s on 16 vCPUs (Intel Xeon).", "melt, quench and vibrations of the glass with PET-MAD, 6 runs (98 atoms): 2,028 to 2,115 s each on 4 vCPUs (AMD EPYC).", "r²SCAN relaxation of the glass in our DFT code, 6 runs (98 atoms): 185 to 569 s each on 16 vCPUs (AMD EPYC, Intel Xeon).", "levels of the glass in our DFT code, once with HSE06 and twice with dielectric-dependent PBE0, 6 runs (98 atoms): 231 to 616 s each on 16 vCPUs (AMD EPYC, Intel Xeon).", "melt and quench of the insulator on the channel with PET-MAD, 10 runs (278 atoms): 1,113 to 1,383 s each on 16 vCPUs (AMD EPYC, Intel Xeon).", "r²SCAN relaxation of the stack in our DFT code, 10 runs (374 atoms): 397 to 728 s each on 16 vCPUs (Intel Xeon)."]}